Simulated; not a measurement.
{"formula": "CsBaSbSe4", "space_group": "P2_1/m", "property": "relaxed structure and formation energy", "method": {"name": "r²SCAN+rVV10", "program": "dft"}, "notes": ["A learned potential took the relaxation's first steps, and DFT finished it. No distortion of lower symmetry was looked for, except any that an order of spins or orbitals brings, so the crystal may be unstable against one.", "The values with spin–orbit coupling rest on a further run, with no atom moved. All the others leave it out.", "The hull is built from a list of measured and predicted phases of these elements, in the same method. Most of those were relaxed by a learned potential and then loosely by DFT, which in a few left the potential's cell as it was.", "A label such as Se1 counts that element's sites, in the structure's order.", "Our list of phases has no other structure of this formula, so none was compared.", "The gap in r²SCAN+rVV10 is typically 20 to 30% too narrow, by our tests."], "values": {"formation_energy_eV_per_atom": -1.202, "energy_above_hull_meV_per_atom": 5, "cohesive_energy_eV_per_atom": 3.57, "band_gap_eV": 1.54, "gap_is_direct": true, "least_direct_gap_eV": 1.54, "density_g_per_cm3": 4.65, "volume_Å3_per_atom": 36.08, "magnetic_order": "none", "formation_energy_with_spin_orbit_eV_per_atom": -1.2, "band_gap_with_spin_orbit_eV": 1.52, "least_direct_gap_with_spin_orbit_eV": 1.52, "dimensions_of_bonding": 3, "is_polar": false, "nearest_neighbours_Å": {"Sb–Se": 2.47, "Ba–Se": 3.31, "Cs–Se": 3.65}, "neighbours": {"Cs": "8 Se at 3.65 to 3.80 Å", "Ba": "8 Se (6 at 3.31 to 3.40 and 2 at 3.83 Å) [1 more Se at 4.35 Å]", "Sb": "4 Se (1 at 2.47, 2 at 2.48 and 1 at 2.49 Å) [SbSe₄ tetrahedron, angles 104 to 113°]", "Se1": "1 Sb at 2.49 Å, 3 Ba (1 at 3.34 and 2 at 3.83 Å) and 1 Cs at 3.66 Å", "Se2": "1 Sb at 2.47 Å, 1 Ba at 3.31 Å and 3 Cs (1 at 3.65 and 2 at 3.80 Å)", "Se3": "1 Sb at 2.48 Å, 2 Ba at 3.34 and 3.40 Å and 2 Cs at 3.73 and 3.77 Å"}, "shortest_distances_of_other_pairs_Å": {"Ba–Sb": 3.87}, "lowest_mixture_of_other_formulas": [{"formula": "Ba4Sb4Se11", "space_group": "Pnnm", "share_of_atoms": 0.388, "formation_energy_eV_per_atom": -1.224, "structure_is_from": "the Materials Project"}, {"formula": "Cs3SbSe4", "space_group": "Pnma", "share_of_atoms": 0.327, "formation_energy_eV_per_atom": -1.086, "structure_is_from": "the Materials Project"}, {"formula": "BaSe3", "space_group": "P-42_1m", "share_of_atoms": 0.163, "formation_energy_eV_per_atom": -1.266, "structure_is_from": "the Materials Project"}, {"formula": "CsBaSbSe3", "space_group": "P2_1/c", "share_of_atoms": 0.122, "formation_energy_eV_per_atom": -1.399, "structure_is_by_analogy": true}], "energy_above_that_mixture_meV_per_atom": 5}, "structure": {"cell": {"a": 7.375, "b": 7.349, "c": 9.814, "beta": 108.27}, "sites": [["Cs", "2e", 0.2216, 0.25, 0.4295], ["Ba", "2e", 0.2648, 0.25, 0.949], ["Sb", "2e", 0.6977, 0.25, 0.805], ["Se", "2e", 0.8847, 0.25, 0.065], ["Se", "2e", 0.9014, 0.25, 0.648], ["Se", "4f", 0.481, 0.5162, 0.7622]], "relaxed_in": "r²SCAN+rVV10", "before_relaxation": {"source": "a calculated one from the Alexandria database", "space_group": "P2_1/m", "cell": {"a": 7.649, "b": 7.461, "c": 10.086, "beta": 106.78}, "sites": [["Cs", "2e", 0.2369, 0.25, 0.4367], ["Ba", "2e", 0.2606, 0.25, 0.9466], ["Sb", "2e", 0.7066, 0.25, 0.8152], ["Se", "2e", 0.8894, 0.25, 0.066], ["Se", "2e", 0.906, 0.25, 0.6577], ["Se", "4f", 0.4944, 0.5142, 0.7737]]}}, "notes_on_the_results": {"notes": ["Through its 8 Se, Ba shares edges with 4 Ba and 4 Sb, and corners with 2 Ba. Through its 4 Se, Sb shares edges with 4 Ba. That count leaves out Cs.", "The formation energy is relative to bcc Cs, bcc Ba, rhombohedral Sb and trigonal Se.", "No moments survive from a start with parallel spins.", "The band gap is direct, at Γ."], "on_the_method": {"known_error": "On compounds with a large volume per atom in our tests, it missed measured formation enthalpies by 0.06 eV per atom and volumes by 1.7% on average. Its competing phases and elements may have used any of our builds. Put on one zero, their energies agreed within 0.13 meV per atom in nine of ten, but about one magnetic run in fifty ended in another state."}}, "run_times": {"relaxation_and_ground_state": ["The learned potential PET-MAD, first guess at the structure, which DFT may not use (14 atoms): 9 s on 4 vCPUs (Intel Xeon).", "r²SCAN+rVV10 single point (14 atoms, 3×3×3 k-mesh, spin-polarised): 16 s on 16 vCPUs (Intel Xeon).", "r²SCAN+rVV10 single point (14 atoms, 18 k-points): 18 s on 4 vCPUs (Intel Xeon).", "r²SCAN+rVV10 relaxation, 2 runs (14 atoms): 18 s (80 k-points, 4 steps) and 25 s (3×3×3 k-mesh, 8 steps) on 16 vCPUs (Intel Xeon).", "r²SCAN+rVV10 single point with band energies (14 atoms, 3×3×3 k-mesh, bands at 55 k-points): 17 s on 16 vCPUs (Intel Xeon).", "r²SCAN+rVV10 single point with band energies (14 atoms, 3×3×3 k-mesh, bands at 10 k-points): 28 s on 4 vCPUs (Intel Xeon).", "r²SCAN+rVV10+SOC single point with band energies (14 atoms, 18 k-points, bands at 11 k-points): 24 s on 16 vCPUs (Intel Xeon).", "Together these used 30 vCPU-minutes."]}}